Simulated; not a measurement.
{"formula": "UB4", "space_group": "P4/mbm", "property": "relaxed structure and ground state", "method": {"name": "rev-vdW-DF2", "program": "VASP 6.6.1", "in_general": "The crystal is relaxed with density functional theory in VASP, a plane-wave PAW code, using rev-vdW-DF2, a nonlocal van der Waals functional, with spin. DFT starts from a learned potential's guess (PET-MAD or PET-OMat) where that lies near the starting structure, and from the starting structure too where the guess goes far. A few collinear magnetic orders are tried wherever a moment survives, and the relaxation keeps the starting symmetry unless such an order lowers it. All this is at 0 K, for perfectly ordered crystals, without zero-point energy, spin–orbit coupling or a Hubbard U. VASP gives the energies, forces and stresses, and our own optimiser moves the atoms and the cell, with the stress corrected for the finite cutoff.", "caveats": ["Spin–orbit coupling, which is left out, splits the 5f bands of uranium, and DFT can miss strong correlation in them, so the real states at the Fermi level may be quite different."]}, "notes": ["Uranium has no stable isotope, so this crystal is radioactive."], "values": {"volume_Å3_per_atom": 9.68, "density_g_per_cm3": 9.65, "formation_energy_eV_per_atom": -0.508, "band_gap_eV": 0.0, "magnetic_order": "none"}, "structure": {"cell": {"a": 7.01, "c": 3.941}, "sites": [["U", "4g", 0.1899, 0.6899, 0], ["B", "4e", 0, 0, 0.1998], ["B", "4h", 0.4131, 0.9131, 0.5], ["B", "8j", 0.0386, 0.1793, 0.5]], "relaxed_in": "rev-vdW-DF2", "starting_structure": "a measured one from the Crystallography Open Database", "before_relaxation": {"space_group": "P4/mbm", "cell": {"a": 7.08, "c": 3.978}, "sites": [["U", "4g", 0.19, 0.69, 0], ["B", "4e", 0, 0, 0.213], ["B", "4h", 0.414, 0.914, 0.5], ["B", "8j", 0.042, 0.174, 0.5]]}}, "measured": ["Measured at an unlisted temperature: a = 7.080 Å and c = 3.978 Å (Blum and Bertaut, Acta Crystallographica, 1954; COD 1008113). The relaxed volume is 2.9% smaller. In the measured cell, the relaxed fractional coordinates put every atom within 0.06 Å of its measured place."], "notes_on_the_results": {"notes": ["Relaxed UB₄: space group P4/mbm, 20 atoms in the primitive cell, 9.68 Å³ per atom, 9.65 g/cm³", "Neighbours: U has 18 B at 2.67 to 2.96 Å and 5 U (4 at 3.61 and 1 at 3.76 Å). B1 has 5 B (1 at 1.57 and 4 at 1.75 Å) and 4 U at 2.67 Å. B2 has 3 B (2 at 1.67 and 1 at 1.72 Å) and 6 U (4 at 2.86 and 2 at 2.96 Å). B3 has 5 B (1 at 1.67, 2 at 1.75 and 2 at 1.82 Å) and 4 U (2 at 2.70 and 2 at 2.74 Å).", "Formation energy: −0.508 eV per atom, from α-U (space group Cmcm) and α-rhombohedral B (space group R-3m).", "Magnetism: no moments survive from a start with parallel spins.", "Band gap (rev-vdW-DF2): none, so it is a metal. The density of states at the Fermi level, averaged over about 0.1 eV, is 0.71 per eV per atom. Spin–orbit coupling, which is left out, splits the 5f bands of uranium, and DFT can miss strong correlation in them, so the real states at the Fermi level may be quite different."]}, "run_times": {"this_calculation": ["VASP, rev-vdW-DF2 single point, 2 runs (20 atoms): 62 s (224 k-points) and 69 s (24 k-points, spin-polarised, light settings) on 32 vCPUs (AMD EPYC).", "The learned potential PET-OMat, finite-difference Hessian to precondition DFT's relaxation (20 atoms): 12 s on 4 vCPUs (Intel Xeon).", "VASP, rev-vdW-DF2 relaxation (20 atoms, 90 k-points, 3 steps): 2.7 min on 32 vCPUs (AMD EPYC).", "VASP, rev-vdW-DF2 single point with band energies (20 atoms, 224 k-points, bands at 74 k-points): 95 s on 32 vCPUs (Intel Xeon).", "Together these used 3.5 vCPU-hours."]}}